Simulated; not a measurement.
{"formula": "Hg4BeSe5", "space_group": "I-4", "property": "Seebeck coefficient against doping and temperature", "of": {"carriers": "holes"}, "method": {"name": "Boltzmann equation at a constant relaxation time, on r²SCAN's bands with spin–orbit coupling and without rVV10", "program": "The DFT code and BoltzTraP2 26.3.1", "known_error": "In our tests on six undoped semimetals at 300 K, it had the wrong sign in four, and missed the measured coefficients by 9 to 177 μV/K. In later tests with the DFT code on ScAs and WSi₂, whose bands overlap by over 1 eV, it had the right signs, and missed their small coefficients by up to 7 μV/K. In our tests on 18 doped crystals with gaps under 1 eV in r²SCAN, it missed 76 measured coefficients by 24 μV/K in the median, and nine in ten by under 100."}, "notes": ["BoltzTraP2 interpolated the bands from 147 k-points that symmetry leaves distinct, and misses further points near the edges by about 2 meV.", "The undoped values hang on the gap, and the coefficient above all on the assumption that electrons and holes have the same relaxation time.", "Each mass is that of one parabolic band with as many holes and the same conductivity or Seebeck coefficient. Those are of the holes alone, and count the undoped crystal's own among them.", "The values without an axis are for grains of all orientations side by side.", "While one sign of carrier conducts, the coefficient depends on how the relaxation time changes with energy, and not on its length. The second set of values has scattering in proportion to the density of states, which in doped crystals missed measurements by more, nearly always falling short, and sometimes had the wrong sign.", "Doping only moves the Fermi level in the static crystal's bands, which is crude at 10²¹ per cm³. Phonon drag and polarons are left out, and whether the crystal can be so doped or so heated isn't calculated.", "The remaining notes are on the crystal's structure and ground state.", "With spin–orbit coupling a gap in r²SCAN+rVV10 is usually too narrow, so it needn't be nearer the real one than the gap without."], "caution": "Some of these results are doubtful; see the notes after them.", "structure": {"cell": {"a": 9.336, "c": 5.957}, "sites": [["Hg", "8g", 0.1011, 0.2874, 0.4983], ["Be", "2a", 0, 0, 0], ["Se", "2c", 0, 0.5, 0.25], ["Se", "8g", 0.0843, 0.8201, 0.789]], "relaxed_in": "r²SCAN+rVV10", "starting_structure": "a calculated one, made by putting other elements into a structure from the Materials Project or the Crystallography Open Database and relaxing it with the learned potential PET-OMat"}, "values": {"net_doping_per_cm3": [1e+18, 1e+19, 1e+20, 1e+21], "seebeck_coefficient_microvolt_per_K": {"300 K": [23, 281, 132, 51], "600 K": [-76, 138, 218, 93], "900 K": [-76, 3, 248, 126]}, "seebeck_coefficient_with_scattering_by_density_of_states_microvolt_per_K": {"300 K": [-154, -261, 49, 18], "600 K": [-46, -109, -178, 27], "900 K": [-34, -55, -152, -16]}, "seebeck_coefficient_by_axis_microvolt_per_K": {"a": {"300 K": [25, 282, 133, 51], "600 K": [-73, 142, 217, 92], "900 K": [-72, 8, 248, 125]}, "c": {"300 K": [19, 280, 132, 51], "600 K": [-83, 130, 218, 95], "900 K": [-83, -8, 247, 127]}}, "conductivity_over_relaxation_time_1e18_per_ohm_m_s": {"300 K": [0.12, 0.38, 3.5, 29], "600 K": [0.75, 0.63, 3.4, 29], "900 K": [1.8, 1.4, 3.3, 27]}, "conductivity_over_relaxation_time_by_axis_1e18_per_ohm_m_s": {"a": {"300 K": [0.12, 0.4, 3.7, 31], "600 K": [0.77, 0.65, 3.5, 30], "900 K": [1.8, 1.5, 3.4, 28]}, "c": {"300 K": [0.11, 0.35, 3.2, 27], "600 K": [0.72, 0.59, 3.1, 26], "900 K": [1.7, 1.4, 3.0, 25]}}, "undoped_seebeck_coefficient_microvolt_per_K": {"300 K": -117, "600 K": -92, "900 K": -82}, "undoped_seebeck_coefficient_with_scattering_by_density_of_states_microvolt_per_K": {"300 K": -75, "600 K": -37, "900 K": -31}, "undoped_seebeck_coefficient_by_axis_microvolt_per_K": {"a": {"300 K": -116, "600 K": -89, "900 K": -78}, "c": {"300 K": -119, "600 K": -97, "900 K": -88}}, "undoped_conductivity_over_relaxation_time_1e18_per_ohm_m_s": {"300 K": 0.21, "600 K": 0.85, "900 K": 1.8}, "undoped_conductivity_over_relaxation_time_by_axis_1e18_per_ohm_m_s": {"a": {"300 K": 0.22, "600 K": 0.86, "900 K": 1.9}, "c": {"300 K": 0.2, "600 K": 0.82, "900 K": 1.8}}, "undoped_carriers_of_each_sign_per_cm3": {"300 K": 2.4e+17, "600 K": 1.8e+18, "900 K": 5.6e+18}, "fermi_level_below_the_valence_band_top_eV": {"300 K": [-0.07, -0.01, 0.08, 0.28], "600 K": [-0.17, -0.09, 0.04, 0.26], "900 K": [-0.25, -0.19, -0.02, 0.24]}, "conductivity_mass_in_electron_masses": {"300 K": [0.75, 0.76, 0.8, 0.96], "600 K": [0.82, 0.83, 0.85, 0.99], "900 K": [0.9, 0.9, 0.92, 1.1]}, "seebeck_mass_in_electron_masses": {"300 K": [1.0, 1.0, 1.1, 1.7], "600 K": [1.2, 1.2, 1.3, 1.7], "900 K": [1.4, 1.4, 1.4, 1.6]}, "highest_power_factor_over_relaxation_time_1e10_W_per_m_K2_s": {"300 K": 7.6, "600 K": 25, "900 K": 42}, "doping_at_that_power_factor_per_cm3": {"300 K": 1e+21, "600 K": 9e+20, "900 K": 9e+20}, "seebeck_coefficient_at_that_power_factor_microvolt_per_K": {"300 K": 51, "600 K": 96, "900 K": 132}, "with_a_coefficient_of_at_least_100_microvolt_per_K": {"highest_power_factor_over_relaxation_time_1e10_W_per_m_K2_s": {"300 K": 6.3, "600 K": 25}, "doping_at_that_power_factor_per_cm3": {"300 K": 2e+20, "600 K": 8e+20}, "seebeck_coefficient_at_that_power_factor_microvolt_per_K": {"300 K": 105, "600 K": 102}}, "gap_of_these_bands_eV": 0.07}, "ground_state": {"method": "r²SCAN+rVV10", "program": "dft", "energy_above_hull_meV_per_atom": 35, "magnetic_order": "none"}, "notes_on_the_results": {"notes": ["The undoped crystal's own electrons and holes change the coefficient by 10 μV/K or more up to 10¹⁹ per cm³ at 300 K, up to 10¹⁹ at 600 K and up to 10²⁰ at 900 K, and the second set's often at heavier doping and lower temperature too. Those values, of which some even have their sign reversed, hang on the gap, and on giving electrons and holes the same relaxation time. r²SCAN usually makes a gap too narrow. HSE06 gives these bands a gap of 0.50 eV.", "The bands have a gap of 0.07 eV, against a gap of 0.16 eV without spin–orbit coupling. A narrow gap or an overlap can change much with the method, and these results with it.", "Within 0.3 eV of their top, the valence bands have maxima at Γ (one valley), at Γ (one valley, 0.03 eV lower) and at Γ (one valley, 0.29 eV lower).", "The highest power factor is sought among the dopings of 10¹⁷ to 10²¹ per cm³ that give the coefficient the carriers' own sign, and leave the Fermi level within 0.5 eV of the gap. At 300 K it is still rising at one of those limits. At 300 and 600 K its coefficient is under 100 μV/K in size, so the carriers' own conduction of heat would leave a poor thermoelectric.", "The remaining notes are on the crystal's structure and ground state.", "In r²SCAN+rVV10, a gap as narrow as this crystal's is often half the real one, or less."]}, "run_times": {"this_property": ["r²SCAN single point, 2 runs (10 atoms): 8 s (32 k-points) and 15 s (160 k-points) on 4 vCPUs (AMD EPYC).", "r²SCAN single point with band energies (10 atoms, 96 k-points, bands at 91 k-points): 10 s on 16 vCPUs (AMD EPYC).", "r²SCAN single point with band energies, 2 runs (10 atoms, 96 k-points, bands at 3 k-points): 10 s each on 4 vCPUs (AMD EPYC).", "r²SCAN+SOC single point with band energies, 4 runs (10 atoms, 81 k-points): from 22 s (bands at 3 k-points) to 59 s (bands at 73 k-points) on 16 vCPUs (AMD EPYC), summing to 2.5 min.", "BoltzTraP2, band interpolation and Boltzmann transport (10 atoms, 10 bands, 147 irreducible k-points): 12 s on 4 vCPUs (AMD EPYC).", "BoltzTraP2, band interpolation and search for valleys (10 atoms, 10 bands, 147 irreducible k-points): 10 s on 4 vCPUs (AMD EPYC).", "Together these used 48 vCPU-minutes."]}}